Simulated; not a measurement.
{"formula": "Na2TcO4", "space_group": "Fd-3m", "property": "magnetic ground state among collinear orders", "method": {"name": "r²SCAN", "program": "dft", "known_error": "On oxides and halides that come out as metals without a U in our tests, it told rightly whether a magnet has a net moment or is an antiferromagnet in 25 of 44, and gave moments to 32 of 38 that have no magnetic order. Its competing phases and elements may have used any of our builds. Put on one zero, their energies agreed within 0.13 meV per atom in nine of ten, but about one magnetic run in fifty ended in another state."}, "notes": ["The moments are spins alone, and a site's is that within a sphere whose radius is about 0.4 of its atom's shortest bond. That holds only a third to three quarters of a 4d or 5d ion's spin.", "The polarisation is averaged over about 0.1 eV.", "Without a U, r²SCAN can turn an insulating oxide or halide with moments into a metal.", "r²SCAN can give a metal moments that are too large, or that the real one lacks, and can choose the wrong order."], "caution": "Some of these results are doubtful; see the notes after them.", "values": {"magnetic_order": "ferromagnetic", "kind_of_order_is_decided_in_this_method": true, "net_moment_μB_per_formula_unit": 1.0, "magnetisation_T": 0.13, "site_moments_μB": {"Tc": 0.47, "O": 0.04}, "spin_polarisation_at_fermi_level_percent": 100, "whole_band_gap_of_the_insulating_spin_eV": 4.18, "list_of_orders": [{"order": "parallel spins", "energy_meV_per_magnetic_atom": 0}, {"order": "spins opposed in 1/4 of the Tc–Tc pairs at 3.92 Å", "energy_meV_per_magnetic_atom": 21}, {"order": "spins opposed in half of the Tc–Tc pairs at 3.92 Å", "energy_meV_per_magnetic_atom": 36}, {"order": "spins opposed in 3/4 of the Tc–Tc pairs at 3.92 Å", "energy_meV_per_magnetic_atom": 58}, {"order": "spins opposed in all of the Tc–Tc pairs at 3.92 Å", "energy_meV_per_magnetic_atom": 80}]}, "structure": {"origin_choice": 2, "cell": {"a": 9.049}, "sites": [["Na", "16c", 0, 0, 0], ["Tc", "8b", 0.375, 0.375, 0.375], ["O", "32e", 0.262, 0.262, 0.262]], "relaxed_in": "r²SCAN", "starting_structure": "a calculated one from the Alexandria database"}, "ground_state": {"method": "r²SCAN", "program": "dft", "energy_above_hull_meV_per_atom": 0}, "notes_on_the_results": {"notes": ["By their coarse meshes of k-points, the list's energies can be several meV off.", "This is the lowest state found from 14 collinear starts. The list's distances and energies, per Tc, are from rougher runs with fewer k-points, on the structure relaxed from parallel spins. The list leaves out the state without moments, which lies at +209.", "The Tc ions lie on a symmetry axis and, by a rough count from the net moment, may have their d level partly filled. Uniform strains that split it led to no clearly lower state, but no run started from a Jahn–Teller distortion that alternates from ion to ion. So r²SCAN could have missed a gap that needs such a distortion, or an order of the orbitals or charges.", "It is a half-metal, with its gap in the minority spin."]}}